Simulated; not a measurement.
{"formula": "Ti5TaIr2", "space_group": "P-4m2", "property": "magnetic ground state among collinear orders", "method": {"name": "r²SCAN", "program": "dft", "known_error": "On metals with no moment on V to Ni or in an f shell in our tests, it told rightly whether a magnet has a net moment or is an antiferromagnet in 4 of 7, gave moments to 7 of 18 that have no magnetic order, and made weak magnets' moments several times too large. Its competing phases and elements may have used one too. Put on one zero, their energies agreed within 0.13 meV per atom in nine of ten, but about one magnetic run in fifty ended in another state."}, "notes": ["The moments are spins alone, and a site's is that within a sphere whose radius is about 0.4 of its atom's shortest bond.", "A label such as Ti1 counts that element's sites, in the structure's order.", "The values with spin–orbit coupling rest on a further run, with no atom moved and the spins started along c. All the others leave it out."], "caution": "Some of these results are doubtful; see the notes after them.", "structure": {"cell": {"a": 5.029, "c": 5.01}, "sites": [["Ti", "1a", 0, 0, 0], ["Ti", "4k", 0.2496, 0.5, 0.2467], ["Ta", "1d", 0, 0, 0.5], ["Ir", "2g", 0, 0.5, 0.746]], "relaxed_in": "r²SCAN", "starting_structure": "a calculated one from the Open Quantum Materials Database"}, "values": {"magnetic_order": "antiferromagnetic", "kind_of_order_is_decided_in_this_method": false, "net_moment_μB_per_formula_unit": 0.0, "site_moments_μB": {"Ti1": [0.11, -0.11], "Ti2": [0.31, -0.31]}, "with_spin_orbit": {"sizes_of_spin_moments_μB": {"Ti": {"from": 0.1, "to": 0.3}}}, "without_it_on_the_same_k_points": {"sizes_of_spin_moments_μB": {"Ti": {"from": 0.11, "to": 0.3}}}, "list_of_orders": [{"order": "the ground state's order (spins opposed in none of the Ti2–Ti2 pairs at 2.51 Å, none at 3.05 Å and all at 3.10 Å)", "energy_meV_per_magnetic_atom": -3.4}, {"order": "spins opposed in none of the Ti2–Ti2 pairs at 2.51 Å, all at 3.05 Å and all at 3.10 Å", "energy_meV_per_magnetic_atom": -2.7}, {"order": "spins opposed in none of the Ti2–Ti2 pairs at 2.51 Å, all at 3.05 Å and none at 3.10 Å", "energy_meV_per_magnetic_atom": -1.8}, {"order": "parallel spins", "energy_meV_per_magnetic_atom": 0}]}, "ground_state": {"method": "r²SCAN", "program": "dft", "energy_above_hull_meV_per_atom": 0}, "notes_on_the_results": {"notes": ["By their coarse meshes of k-points, the list's energies can be several meV off.", "The magnetic order is undecided, since the lowest states are too close to rank with confidence. One of them has a net moment of 1.4 μB per formula unit, and the values are for another. Spins are parallel out to 3.05 Å, and opposed in all of the Ti2–Ti2 pairs at 3.10 Å. The spins form (001) layers 2.5 Å apart, two up and two down. DFT often gives a metal weak moments that the real one lacks, so this one's may not be real.", "This is the lowest state found from 14 collinear starts. The list's distances and energies, per magnetic atom, are from rougher runs with fewer k-points, on the structure relaxed from parallel spins. With the full k-points, and relaxed only where that promised a gain, this state lies 3.7 meV per magnetic atom below parallel spins. Relaxing this order promised next to no gain, so its structure is the one to which the parallel start relaxed. The list leaves out further states, from +7.2 up. The atoms that count as magnetic here are 4/5 of the Ti."]}}